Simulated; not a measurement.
{"formula": "C24H24I2S2Si2", "space_group": "P-1", "property": "refractive index and optical absorption", "method": {"name": "r²SCAN+rVV10 by independent particles, moved to HSE06's gap, without excitons, local fields, phonons or spin–orbit coupling", "program": "dft", "known_error": "In our tests on three crystals of molecules or rare-gas atoms the refractive index was 6 to 9% too high, partly because their relaxed cells are denser than the measured ones."}, "notes": ["Local fields, which are strong in a molecule or a molecular ion, would lower the index most along its bonds, and can halve the birefringence. If p, d or f levels of I form a band edge, spin–orbit coupling mixes them, which can brighten a weak or forbidden transition, though not one that parity forbids, and can shrink the spread between polarisations.", "The onsets rest on HSE06's gap, which is too narrow in such crystals, and leave out excitons, which lower a real edge and so take back much of that error, or reverse it. In our two tests, that gap lay 0.3 and 0.4 eV above the measured edge of absorption.", "Coordinates of k are in the reciprocal axes of the conventional cell."], "caution": "The crystal's structure or ground state is in some doubt; see the notes after the results.", "structure": {"cell": {"a": 6.617, "b": 7.386, "c": 13.183, "alpha": 88.66, "beta": 82.13, "gamma": 76.14}, "sites": [["Si", "2i", 0.1134, 0.0757, 0.2021], ["C", "2i", 0.0479, 0.3965, 0.5877], ["C", "2i", 0.0341, 0.8912, 0.1329], ["C", "2i", 0.1354, 0.7897, 0.72], ["C", "2i", 0.1562, 0.496, 0.4142], ["C", "2i", 0.205, 0.3885, 0.5048], ["C", "2i", 0.2389, 0.2204, 0.1069], ["C", "2i", 0.3051, 0.659, 0.7438], ["C", "2i", 0.2958, 0.9713, 0.2953], ["C", "2i", 0.3153, 0.4894, 0.3301], ["C", "2i", 0.4098, 0.2747, 0.5065], ["C", "2i", 0.4421, 0.7313, 0.5774], ["C", "2i", 0.4863, 0.6218, 0.6669], ["H", "2i", -0.035, 0.7989, 0.1853], ["H", "2i", 0.0835, 0.0447, 0.9162], ["H", "2i", 0.0857, 0.3157, 0.6554], ["H", "2i", 0.1563, 0.2471, 0.0399], ["H", "2i", 0.1685, 0.805, 0.0843], ["H", "2i", 0.2291, 0.8795, 0.3493], ["H", "2i", 0.2437, 0.3541, 0.1387], ["H", "2i", 0.2792, 0.5715, 0.2627], ["H", "2i", 0.3327, 0.0797, 0.3394], ["H", "2i", 0.4012, 0.1445, 0.0819], ["H", "2i", 0.4448, 0.1915, 0.5736], ["H", "2i", 0.4429, 0.8881, 0.2547], ["S", "2i", 0.1875, 0.8702, 0.5952], ["I", "2i", 0.3109, 0.5151, 0.8827]], "relaxed_in": "r²SCAN+rVV10", "starting_structure": "a measured one from the Crystallography Open Database"}, "values": {"refractive_index_at_long_wavelengths": 1.98, "electronic_permittivity": 4.0, "refractive_index_at_589_nm": 2.19, "refractive_index_at_589_nm_by_polarisation": {"at 19° from b": 1.64, "at 24° from c": 2.09, "at 35° from a": 2.71}, "birefringence_at_long_wavelengths": 0.683, "birefringence_at_589_nm": 1.073, "abbe_number": null, "onset_of_direct_absorption_at_1_per_μm_eV": 1.94, "onset_above_band_gap_eV": 0.19, "onset_of_direct_absorption_at_10_per_μm_eV": 2.08, "direct_absorption_at_589_nm_per_μm": 12, "efficiency_of_an_ideal_solar_cell_0.5_μm_thick_by_direct_absorption_percent": 10.4}, "ground_state": {"method": "r²SCAN+rVV10", "program": "dft", "energy_above_hull_meV_per_atom": 172, "magnetic_order": "none"}, "notes_on_the_results": {"notes": ["Every transition is moved up by 0.50 eV, which makes the least direct gap 1.94 eV, as in HSE06. The band gap in HSE06 is 1.75 eV, and without phonons nothing is absorbed between the two.", "The transition across r²SCAN+rVV10's least direct gap, at the zone-boundary point k = (0, 0.5, −0.5), is weak: its Kane energy 2|p|²/m is 0.14 eV, as a mean over polarisations. The first transition at that point whose mean Kane energy is 1 eV or more lies 1.41 eV higher.", "Some polarisation reaches 1 per μm at 1.94 eV, but from 2.23 to 2.84 eV none does, and only at 3.33 eV do they all. The first polarisation lies at 46° from c and the last at 12° from b, 65° apart. In between, the strongest absorption falls back to 0.00 per μm, at 2.34 eV.", "Up to 9 eV, the mean ε₂, smoothed by 0.1 eV, has 7 peaks, of which the lowest in energy and the most prominent are 1.9 at 2.1 eV, 8.0 at 3.5 eV, 1.6 at 5.2 eV and 2.2 at 6.6 eV.", "Light of 589 nm lies above the direct gap, so the index there is the real part of a complex one, which we haven't tested and which can change fast with the wavelength. The mean index doesn't rise from 656 nm to 486, where it is 2.32 and 2.07, so it has no Abbe number.", "The mean indices, the absorption, its onsets and the efficiency are from n and k averaged over the three principal polarisations, whose permittivities are the eigenvalues of the complex tensor. The electronic permittivity is the mean of those eigenvalues in the static limit, and so needn't be the mean index squared. At 589 nm the three polarisations have indices of 1.64, 2.34 and 2.60, and coefficients 4πk/λ of 0.03, 2.3 and 33 per μm. The principal polarisations aren't all linear here, so their indices differ from those of linear ones, which give the birefringence. The onsets that are given for single polarisations are for linear ones, which needn't be these. Where the polarisations differ much, a real film or powder can be far from their mean, depending on its grains' size and orientation.", "Sunlight (AM1.5G) offers 21.0 mA/cm² above the band gap of 1.75 eV, of which a film 500 nm thick on a mirror, with no reflection at its front, absorbs 7.9 by direct transitions. With only the radiative loss of a perfect absorber with that gap, a film's efficiency would be 10.4%.", "The remaining notes are on the crystal's structure and ground state.", "In our tests on crystals of molecules, so narrow a gap in r²SCAN+rVV10 was typically 25 to 40% narrower than HSE06's, which may itself be too narrow."]}, "run_times": {"this_property": ["HSE06 single point with band energies (54 atoms, 18 k-points, bands at 6 k-points): 73 s on 32 vCPUs (Intel Xeon).", "r²SCAN+rVV10 single point with independent-particle optics (54 atoms, 30 k-points, 229 bands, k·p interpolation between the k-points): 29 s on 16 vCPUs (AMD EPYC).", "r²SCAN+rVV10 single point with independent-particle optics (54 atoms, 30 k-points, 1 k-point for the optics, 66 empty bands): 24 s on 16 vCPUs (AMD EPYC).", "Together these used 53 vCPU-minutes."]}}